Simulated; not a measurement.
{"formula": "Ba2GaO3F", "space_group": "P4/nmm", "property": "effective masses", "method": {"name": "r²SCAN without spin–orbit coupling or phonons, as the bare bands' conductivity masses, averaged over each edge's carriers at 300 K", "program": "The DFT code and BoltzTraP2 26.3.1", "known_error": "In our tests against HSE06 with spin–orbit coupling, r²SCAN's mean masses were 8% off for the electrons of 12 semiconductors and 13% off for the holes of nine, which were mostly too light."}, "notes": ["A carrier's mass is the harmonic mean over directions.", "The distance to the next band is the least at one k-point, among the states within 0.1 eV of the edge.", "Values are capped at 50 mₑ. A heavier mass is only rough, and the interpolation's noise can make it far too light.", "The remaining notes are on the crystal's structure and ground state.", "The gap in r²SCAN is typically 20 to 30% too narrow, by our tests."], "values": {"electron_mass_mₑ": 0.45, "electron_masses_by_direction_mₑ": {"in the ab plane": 0.31, "along c": 4.4}, "electron_density_of_states_mass_mₑ": 0.6, "effective_density_of_conduction_states_at_300_K_per_cm3": 1.2e+19, "conduction_bottom_at": "Γ", "distance_to_the_next_conduction_band_eV": 0.12, "hole_mass_mₑ": 1.7, "hole_masses_by_direction_mₑ": {"in the ab plane": 1.1, "along c": "over 50"}, "hole_density_of_states_mass_mₑ": 3.5, "effective_density_of_valence_states_at_300_K_per_cm3": 1.6e+20, "valence_top_at": "M", "distance_to_the_next_valence_band_eV": 0.0}, "structure": {"origin_choice": 2, "cell": {"a": 3.933, "c": 14.173}, "sites": [["Ba", "2c", 0.25, 0.25, 0.1031], ["Ba", "2c", 0.25, 0.25, 0.3775], ["Ga", "2c", 0.25, 0.25, 0.7762], ["O", "2c", 0.25, 0.25, 0.9095], ["O", "4f", 0.75, 0.25, 0.2497], ["F", "2c", 0.25, 0.25, 0.5725]], "relaxed_in": "r²SCAN", "starting_structure": "a calculated one from the Open Quantum Materials Database"}, "ground_state": {"method": "r²SCAN", "program": "dft", "energy_above_hull_meV_per_atom": 42, "magnetic_order": "none"}, "notes_on_the_results": {"notes": ["Holes, whose edge lies at M: 1.13 mₑ in the ab plane and over 15000 along c, with a harmonic mean of 1.69. Their density-of-states mass, with all bands and valleys, is 3.45 mₑ. Two bands meet at the edge, to within 5 meV."]}, "run_times": {"this_property": ["r²SCAN single point with band energies, 2 runs (14 atoms, 50 k-points): 9 s (bands at 1 k-point) and 15 s (bands at 40 k-points) on 4 vCPUs (AMD EPYC).", "r²SCAN single point with band energies, 5 runs (14 atoms, 50 k-points): from 13 s (bands at 145 k-points) to 29 s (bands at 125 k-points) on 16 vCPUs (AMD EPYC), summing to 1.7 min.", "BoltzTraP2, band interpolation and Boltzmann transport (14 atoms, 6 bands, 357 irreducible k-points): 12 s on 4 vCPUs (AMD EPYC).", "Together these used 29 vCPU-minutes."]}}